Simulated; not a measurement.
{"material": "amorphous Lu₀.₇Zr₀.₃O₁.₆₅ on monolayer MoSe₂", "family": "amorphous insulators on monolayer channels", "design": {"channel": "MoSe2", "host": "Lu", "guest": "Zr", "share": 0.3, "nitrogen": 0}, "what": "one periodic stack of amorphous Lu₀.₇Zr₀.₃O₁.₆₅ and monolayer MoSe₂, with two interfaces", "formula": "Lu30Mo12Zr13H8O75Se24", "method": "A stack is periodic, with one perfect trigonal prismatic sheet of 12 formula units between the two faces of a film of the insulator. The film was melted and quenched alone by the learned potential PET-MAD, with every mass set to 25 u, and four hydrogens on each face, which extra anions balance (two H₂O in an oxide). Restraints kept it within 21 Å, the anions apart, and each hydrogen on an anion near its face. That potential, with D3's dispersion, laid the sheet on the film and set the stack's height. Then r²SCAN+rVV10 relaxed its atoms for up to about eight steps at Γ, and r²SCAN at one other k-point lined up the sheet and the film's middle by the potentials at their atoms. The insulator's edges are medians over 6 cells of the glass alone, which PET-MAD quenched and r²SCAN relaxed. They are from PBE0 with 1/ε∞ of exact exchange, in one snapshot of PET-MAD's zero-point and 300 K vibrations. The sheet is cut from the 2H crystal, as r²SCAN+rVV10 relaxes that. Its edges are the free sheet's in HSE06, each moved as spin–orbit coupling moves r²SCAN's. The code is our DFT code, but for the crystal, the spin–orbit shifts and the glass's ε∞, which are VASP's.", "check_against_measurements": {"summary": "This method failed its check, against 20 barriers for holes by photoemission on MoS₂ and WS₂ of one or more layers. A change of insulator was 1.31 eV off (root mean square), where 0.5 was allowed and predicting no change gives 1.28. The values were 1.0 eV off, and the worst, one each of TiO₂ and ZnO, 2.5 eV. Three changes of channel on silica were 0.95 eV off, against 0.57. Six conduction edges by internal photoemission were from 0.4 eV too low to 1.4 eV too high. These figures are from before hydrogen was tethered to the anions in the melt. The channel's gap, which the barrier for electrons subtracts, is unchecked, as are the density, the permittivity and the bonds.", "properties": {}}, "caveats": ["The barriers rest on the dipoles of the film's faces, which the potential and the assumed amount of hydrogen set, and the standard errors leave that out. The potential feels no long-range field, and nothing keeps a film unpolarised. So a stack's barriers are for the film's middle, between faces whose own can differ by 2 eV. An insulator that is grown on a sheet may meet it quite differently, and its screening of the sheet's gap isn't included.", "A stack has a gap if r²SCAN gives it over 0.3 eV at its one k-point. The others are averaged in, and the mean is unsound if they are the majority.", "By our own rule, a cell is partly crystallised if its cations' strongest Bragg peak is over half a perfect crystal's. Glassy ones have 0.15 to 0.4 of it, and some lie between.", "The hybrid's gaps of these glasses can miss those of real films by about 2 eV either way. Silica's is 9.9 eV against a measured 8.9 (Afanas'ev and Stesmans, 2000).", "The quick quench leaves defects in some films, such as molecules of water, or silicon with under four anions."], "this_stack": {"electron_barrier_ev": 2.156, "hole_barrier_ev": 1.87, "r2scan_gap_at_one_k_point_ev": 1.986}, "mean_of_all_stacks": {"electron_barrier_ev": 2.535, "hole_barrier_ev": 1.491, "percent_with_a_gap": 100.0}, "partly_crystallised": false, "strongest_bragg_peak_of_the_cations": 0.305, "closest_pair_across_without_hydrogen": {"atoms": "Se–O", "angstrom": 3.06}, "hydrogens_on_no_anion": 0, "quench_ps": 14.7, "structure_from_learned_potential": {"lattice_angstrom": [[11.46, 0.0, 0.0], [-5.73, 9.924, 0.0], [0.0, 0.0, 25.986]], "sites_fractional": [["Mo", 0.1804, 0.694, 0.0614], ["Se", 0.8481, 0.3621, 0.9962], ["Se", 0.8471, 0.3608, 0.1239], ["Mo", 0.3472, 0.0284, 0.0604], ["Se", 0.0142, 0.6942, 0.9973], ["Se", 0.0125, 0.6933, 0.1247], ["Mo", 0.1792, 0.1933, 0.0604], ["Se", 0.8475, 0.8599, 0.9964], ["Se", 0.8465, 0.8628, 0.1228], ["Mo", 0.347, 0.5295, 0.061], ["Se", 0.0156, 0.1955, 0.9958], ["Se", 0.0134, 0.1944, 0.1238], ["Mo", 0.5139, 0.8609, 0.0602], ["Se", 0.1809, 0.529, 0.9972], ["Se", 0.1792, 0.527, 0.1246], ["Mo", 0.5141, 0.3611, 0.06], ["Se", 0.1795, 0.0263, 0.9971], ["Se", 0.1804, 0.0278, 0.1243], ["Mo", 0.6793, 0.6938, 0.0603], ["Se", 0.3465, 0.3622, 0.9977], ["Se", 0.3466, 0.3611, 0.1233], ["Mo", 0.8494, 0.0295, 0.0591], ["Se", 0.5133, 0.6943, 0.9966], ["Se", 0.5143, 0.6957, 0.1245], ["Mo", 0.6813, 0.1962, 0.0595], ["Se", 0.3464, 0.8607, 0.997], ["Se", 0.3485, 0.8627, 0.1243], ["Mo", 0.8463, 0.5269, 0.0606], ["Se", 0.5131, 0.1939, 0.9963], ["Se", 0.5151, 0.1958, 0.1233], ["Mo", 0.0138, 0.8607, 0.0608], ["Se", 0.6803, 0.5276, 0.9965], ["Se", 0.679, 0.527, 0.1237], ["Mo", 0.0141, 0.3609, 0.0602], ["Se", 0.6801, 0.0278, 0.9962], ["Se", 0.6832, 0.03, 0.1213], ["Lu", 0.507, 0.4302, 0.6115], ["Lu", 0.9548, 0.581, 0.455], ["Lu", 0.8386, 0.3809, 0.334], ["O", 0.0167, 0.1353, 0.6137], ["O", 0.3248, 0.941, 0.6744], ["O", 0.4958, 0.3238, 0.4503], ["O", 0.0005, 0.7429, 0.6266], ["O", 0.8064, 0.9594, 0.8111], ["O", 0.109, 0.0096, 0.7063], ["Zr", 0.8475, 0.6503, 0.2941], ["O", 0.3557, 0.0757, 0.3491], ["O", 0.5451, 0.5897, 0.5489], ["O", 0.6285, 0.1963, 0.5601], ["O", 0.9484, 0.1266, 0.731], ["O", 0.2623, 0.3538, 0.4371], ["Lu", 0.0471, 0.4324, 0.5427], ["Lu", 0.5099, 0.7385, 0.3806], ["O", 0.5436, 0.8353, 0.6151], ["O", 0.7129, 0.1576, 0.6602], ["O", 0.128, 0.5518, 0.472], ["O", 0.0473, 0.4232, 0.3542], ["O", 0.4047, 0.2918, 0.5504], ["O", 0.1968, 0.2232, 0.8022], ["O", 0.4581, 0.3648, 0.3504], ["O", 0.2636, 0.9714, 0.8104], ["Zr", 0.8838, 0.6491, 0.5604], ["Lu", 0.4251, 0.4452, 0.4868], ["Lu", 0.4984, 0.017, 0.396], ["O", 0.9508, 0.2623, 0.4907], ["O", 0.1014, 0.7749, 0.4249], ["O", 0.7448, 0.6976, 0.3515], ["O", 0.7762, 0.4241, 0.6975], ["O", 0.394, 0.8066, 0.4154], ["Lu", 0.1684, 0.5806, 0.2942], ["Lu", 0.5227, 0.9528, 0.687], ["O", 0.4221, 0.7442, 0.7106], ["O", 0.5081, 0.8907, 0.3225], ["O", 0.6365, 0.174, 0.341], ["Lu", 0.278, 0.7989, 0.4783], ["Zr", 0.3395, 0.1602, 0.8186], ["Lu", 0.2122, 0.8383, 0.5977], ["Lu", 0.9317, 0.2264, 0.6608], ["O", 0.8082, 0.7794, 0.6812], ["Zr", 0.1721, 0.8934, 0.3619], ["Zr", 0.3343, 0.1257, 0.6645], ["O", 0.6073, 0.9781, 0.2378], ["Zr", 0.4002, 0.6409, 0.5765], ["O", 0.2493, 0.4222, 0.5516], ["O", 0.8739, 0.8275, 0.5586], ["Zr", 0.1953, 0.2149, 0.5696], ["O", 0.3035, 0.705, 0.2324], ["O", 0.3418, 0.0142, 0.4474], ["Lu", 0.598, 0.743, 0.6765], ["Zr", 0.3925, 0.8781, 0.2622], ["O", 0.1025, 0.0078, 0.4005], ["O", 0.8074, 0.6915, 0.2259], ["O", 0.1931, 0.0267, 0.6047], ["O", 0.9686, 0.5682, 0.2921], ["O", 0.4348, 0.352, 0.2474], ["Lu", 0.0189, 0.2363, 0.3114], ["Lu", 0.169, 0.2326, 0.7201], ["Lu", 0.9758, 0.9265, 0.627], ["O", 0.3714, 0.1992, 0.7386], ["O", 0.4375, 0.7638, 0.5182], ["Lu", 0.5763, 0.9768, 0.5489], ["O", 0.1738, 0.3996, 0.265], ["Lu", 0.8915, 0.9192, 0.3664], ["O", 0.8424, 0.2337, 0.2832], ["Lu", 0.6253, 0.2656, 0.7401], ["O", 0.23, 0.6444, 0.604], ["Lu", 0.0903, 0.3657, 0.4273], ["O", 0.3653, 0.5834, 0.332], ["O", 0.5526, 0.2906, 0.8154], ["O", 0.8632, 0.9173, 0.4489], ["O", 0.444, 0.5617, 0.6441], ["Lu", 0.1697, 0.8634, 0.7442], ["O", 0.9422, 0.1695, 0.3933], ["O", 0.1234, 0.3805, 0.6957], ["Zr", 0.8048, 0.0787, 0.4548], ["O", 0.7233, 0.5049, 0.6041], ["O", 0.1048, 0.6664, 0.712], ["O", 0.6992, 0.4483, 0.3096], ["Lu", 0.6419, 0.4993, 0.3923], ["O", 0.5782, 0.0642, 0.7559], ["Lu", 0.471, 0.164, 0.5046], ["O", 0.0922, 0.7734, 0.5279], ["Zr", 0.7312, 0.3206, 0.6171], ["O", 0.9292, 0.3712, 0.6127], ["O", 0.8059, 0.46, 0.4043], ["O", 0.9617, 0.7671, 0.7613], ["O", 0.376, 0.9549, 0.5463], ["Lu", 0.2277, 0.5936, 0.6855], ["Lu", 0.7087, 0.764, 0.4993], ["Lu", 0.0396, 0.9104, 0.4776], ["O", 0.2935, 0.275, 0.6464], ["O", 0.2397, 0.7971, 0.3152], ["Lu", 0.2971, 0.2033, 0.4009], ["O", 0.5611, 0.6201, 0.4381], ["O", 0.6218, 0.0859, 0.4655], ["O", 0.6988, 0.9328, 0.7137], ["O", 0.8345, 0.6682, 0.4834], ["Zr", 0.7631, 0.0708, 0.7704], ["O", 0.7335, 0.959, 0.518], ["O", 0.0024, 0.8343, 0.3215], ["O", 0.4092, 0.0691, 0.2425], ["Lu", 0.5077, 0.2429, 0.3007], ["Lu", 0.9034, 0.6327, 0.6966], ["Lu", 0.8992, 0.9089, 0.7487], ["O", 0.901, 0.4954, 0.5314], ["O", 0.3302, 0.1959, 0.8915], ["O", 0.5306, 0.2568, 0.6529], ["Zr", 0.3345, 0.4107, 0.3007], ["O", 0.2007, 0.2427, 0.3353], ["O", 0.8051, 0.2733, 0.7847], ["O", 0.8702, 0.0191, 0.3015], ["Zr", 0.7107, 0.0462, 0.3082], ["O", 0.6921, 0.9555, 0.387], ["O", 0.1481, 0.1061, 0.5084], ["H", 0.6477, 0.0228, 0.2057], ["H", 0.407, 0.0937, 0.2072], ["H", 0.4197, 0.3478, 0.2108], ["H", 0.8145, 0.7691, 0.2088], ["H", 0.6021, 0.3083, 0.847], ["H", 0.337, 0.247, 0.9218], ["H", 0.8895, 0.3554, 0.7883], ["H", 0.1426, 0.2235, 0.8302]]}, "structure_after_r2scan": {"lattice_angstrom": [[11.46, 0.0, 0.0], [-5.73, 9.924, 0.0], [0.0, 0.0, 25.986]], "sites_fractional": [["Mo", 0.2187, 0.7284, 0.0615], ["Se", 0.8867, 0.3968, 0.9966], ["Se", 0.8867, 0.396, 0.1248], ["Mo", 0.3865, 0.0632, 0.0609], ["Se", 0.0533, 0.7297, 0.9973], ["Se", 0.0519, 0.7281, 0.1258], ["Mo", 0.2183, 0.2283, 0.0605], ["Se", 0.8865, 0.8949, 0.997], ["Se", 0.8853, 0.8961, 0.1246], ["Mo", 0.3862, 0.5646, 0.0609], ["Se", 0.0532, 0.2293, 0.9962], ["Se", 0.0529, 0.2293, 0.1248], ["Mo", 0.5531, 0.8957, 0.061], ["Se", 0.2196, 0.5637, 0.9969], ["Se", 0.2185, 0.5612, 0.1252], ["Mo", 0.5536, 0.3955, 0.06], ["Se", 0.2183, 0.0609, 0.9971], ["Se", 0.2195, 0.0631, 0.125], ["Mo", 0.7187, 0.7284, 0.061], ["Se", 0.3857, 0.397, 0.9973], ["Se", 0.3863, 0.3964, 0.1234], ["Mo", 0.8876, 0.0631, 0.0602], ["Se", 0.5531, 0.73, 0.9969], ["Se", 0.553, 0.7297, 0.1254], ["Mo", 0.7197, 0.2304, 0.0603], ["Se", 0.3855, 0.8953, 0.9973], ["Se", 0.3863, 0.896, 0.1249], ["Mo", 0.8863, 0.5628, 0.0609], ["Se", 0.5525, 0.2284, 0.9962], ["Se", 0.5539, 0.2304, 0.1247], ["Mo", 0.0526, 0.8951, 0.0615], ["Se", 0.7203, 0.563, 0.9965], ["Se", 0.7181, 0.5605, 0.1244], ["Mo", 0.0533, 0.3957, 0.0605], ["Se", 0.7195, 0.0626, 0.9967], ["Se", 0.7217, 0.0646, 0.1234], ["Lu", 0.4903, 0.4207, 0.6107], ["Lu", 0.9328, 0.5641, 0.4574], ["Lu", 0.8211, 0.3681, 0.3326], ["O", 0.0074, 0.1269, 0.6275], ["O", 0.3209, 0.9355, 0.6728], ["O", 0.4757, 0.3105, 0.4497], ["O", 0.9905, 0.7331, 0.6297], ["O", 0.7657, 0.9049, 0.8064], ["O", 0.1186, 0.0051, 0.7114], ["Zr", 0.8303, 0.6389, 0.2936], ["O", 0.3369, 0.0616, 0.3477], ["O", 0.5208, 0.5743, 0.5479], ["O", 0.6115, 0.1812, 0.5572], ["O", 0.9478, 0.106, 0.7426], ["O", 0.2375, 0.3324, 0.4382], ["Lu", 0.0224, 0.4032, 0.5413], ["Lu", 0.4907, 0.7247, 0.3807], ["O", 0.5333, 0.829, 0.613], ["O", 0.682, 0.1601, 0.6624], ["O", 0.1024, 0.5303, 0.4718], ["O", 0.0287, 0.4066, 0.3509], ["O", 0.3788, 0.2754, 0.55], ["O", 0.2399, 0.2505, 0.7965], ["O", 0.4392, 0.3504, 0.3488], ["O", 0.2729, 0.9786, 0.8154], ["Zr", 0.8721, 0.6431, 0.5637], ["Lu", 0.4026, 0.4289, 0.4865], ["Lu", 0.4773, 0.0039, 0.3952], ["O", 0.927, 0.242, 0.4872], ["O", 0.0812, 0.7572, 0.425], ["O", 0.7283, 0.6827, 0.3507], ["O", 0.7777, 0.4275, 0.6927], ["O", 0.3749, 0.7942, 0.4152], ["Lu", 0.1517, 0.5688, 0.293], ["Lu", 0.5146, 0.9469, 0.6834], ["O", 0.4354, 0.7438, 0.7125], ["O", 0.49, 0.8771, 0.3217], ["O", 0.6182, 0.16, 0.3402], ["Lu", 0.2563, 0.7838, 0.4785], ["Zr", 0.3692, 0.1698, 0.8166], ["Lu", 0.2005, 0.8275, 0.6001], ["Lu", 0.8981, 0.2065, 0.6715], ["O", 0.8125, 0.7754, 0.6913], ["Zr", 0.1533, 0.8771, 0.3621], ["Zr", 0.329, 0.1205, 0.6643], ["O", 0.5904, 0.9728, 0.2365], ["Zr", 0.3813, 0.6282, 0.5774], ["O", 0.2263, 0.4087, 0.5551], ["O", 0.8331, 0.8014, 0.57], ["Zr", 0.1738, 0.2008, 0.5749], ["O", 0.2874, 0.6965, 0.2311], ["O", 0.3183, 0.002, 0.447], ["Lu", 0.6027, 0.7454, 0.6739], ["Zr", 0.376, 0.8686, 0.2612], ["O", 0.0856, 0.9951, 0.4003], ["O", 0.8043, 0.713, 0.2288], ["O", 0.1789, 0.0171, 0.6077], ["O", 0.9516, 0.5561, 0.2905], ["O", 0.4109, 0.3301, 0.2465], ["Lu", 0.0001, 0.2204, 0.3072], ["Lu", 0.1533, 0.2234, 0.7198], ["Lu", 0.9622, 0.9163, 0.6321], ["O", 0.3968, 0.1864, 0.7373], ["O", 0.4089, 0.7461, 0.5186], ["Lu", 0.5559, 0.9616, 0.5456], ["O", 0.1581, 0.3877, 0.2623], ["Lu", 0.8733, 0.906, 0.3653], ["O", 0.8224, 0.219, 0.2814], ["Lu", 0.6292, 0.2525, 0.7296], ["O", 0.2251, 0.6428, 0.6108], ["Lu", 0.0681, 0.3474, 0.4242], ["O", 0.3464, 0.57, 0.3313], ["O", 0.5833, 0.2839, 0.8104], ["O", 0.8457, 0.9004, 0.4485], ["O", 0.4371, 0.5603, 0.6456], ["Lu", 0.185, 0.8679, 0.7483], ["O", 0.9205, 0.1501, 0.3893], ["O", 0.1016, 0.3713, 0.7016], ["Zr", 0.7845, 0.0583, 0.452], ["O", 0.7029, 0.4941, 0.6003], ["O", 0.1178, 0.6688, 0.7147], ["O", 0.6806, 0.4345, 0.3076], ["Lu", 0.6213, 0.4846, 0.3911], ["O", 0.5684, 0.0408, 0.7572], ["Lu", 0.4472, 0.1495, 0.5055], ["O", 0.0754, 0.7615, 0.5299], ["Zr", 0.7219, 0.3181, 0.6092], ["O", 0.9064, 0.3291, 0.6104], ["O", 0.7885, 0.4498, 0.4036], ["O", 0.9797, 0.762, 0.769], ["O", 0.3561, 0.9429, 0.5449], ["Lu", 0.2332, 0.5861, 0.6897], ["Lu", 0.6907, 0.746, 0.5011], ["Lu", 0.0244, 0.8981, 0.4759], ["O", 0.2837, 0.2695, 0.6497], ["O", 0.2227, 0.7842, 0.3146], ["Lu", 0.28, 0.1899, 0.399], ["O", 0.5435, 0.6049, 0.4378], ["O", 0.6033, 0.0676, 0.4629], ["O", 0.7142, 0.9591, 0.6982], ["O", 0.8274, 0.6653, 0.4871], ["Zr", 0.743, 0.0379, 0.7697], ["O", 0.71, 0.9385, 0.5153], ["O", 0.9848, 0.8203, 0.322], ["O", 0.3906, 0.0567, 0.2402], ["Lu", 0.4902, 0.2284, 0.2994], ["Lu", 0.9137, 0.631, 0.7022], ["Lu", 0.9112, 0.8976, 0.7575], ["O", 0.88, 0.477, 0.5371], ["O", 0.3695, 0.232, 0.8875], ["O", 0.5205, 0.257, 0.6462], ["Zr", 0.3164, 0.398, 0.2993], ["O", 0.1815, 0.2313, 0.3346], ["O", 0.8204, 0.2516, 0.7625], ["O", 0.8497, 0.0002, 0.2979], ["Zr", 0.693, 0.0318, 0.3075], ["O", 0.6754, 0.9351, 0.3847], ["O", 0.1041, 0.0815, 0.5168], ["H", 0.6322, 0.0331, 0.2077], ["H", 0.3404, 0.0713, 0.2138], ["H", 0.4059, 0.3344, 0.2096], ["H", 0.8215, 0.8038, 0.2337], ["H", 0.6388, 0.3163, 0.8405], ["H", 0.3855, 0.3025, 0.9113], ["H", 0.909, 0.3289, 0.766], ["H", 0.2069, 0.2737, 0.8266]]}, "definitions": "The barrier for holes is the channel's valence edge less the insulator's, and that for electrons is the insulator's conduction edge less the channel's. By our own rule, the glass's valence edge passes over one filled level for every 20 anions, which in oxides usually puts it 0.2 to 0.7 eV under the highest, and with nitrogen can put it further. Its conduction edge passes over up to as many empty levels that are spread over fewer than ten atoms.", "run_times": ["r²SCAN and HSE06 on the channel in our DFT code, 2 runs (3 to 12 atoms): 10 to 58 s each on 16 vCPUs (AMD EPYC).", "melt, quench and vibrations of the glass with PET-MAD, 6 runs (98 atoms): 1,719 to 1,880 s each on 4 vCPUs (AMD EPYC).", "r²SCAN relaxation of the glass in our DFT code, 6 runs (98 atoms): 248 to 1,108 s each on 16 vCPUs (AMD EPYC, Intel Xeon).", "levels of the glass in our DFT code, once with HSE06 and twice with dielectric-dependent PBE0, 6 runs (98 atoms): 368 to 1,515 s each on 16 vCPUs (AMD EPYC, Intel Xeon).", "melt and quench of the film with PET-MAD, 16 runs (126 atoms): 690 to 2,438 s each on 4 vCPUs (AMD EPYC, Intel Xeon).", "relaxation of the sheet on the film with PET-MAD and D3, 16 runs (162 atoms): 338 to 727 s each on 4 vCPUs (AMD EPYC).", "r²SCAN+rVV10 relaxation of the stack in our DFT code, 16 runs (162 atoms): 112 to 568 s each on 16 vCPUs (AMD EPYC, Intel Xeon)."]}